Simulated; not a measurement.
{"molecule": "MoCpF2", "what": "How (cyclopentadienyl)difluoromolybdenum ionises, takes up an electron and breaks into ions, in the gas", "formula": "C5H5F2Mo", "ligands": {"Cp": "cyclopentadienyl"}, "about": "Each species is calculated as one molecule in vacuum, in its lowest form found. Molecules are chosen to fill series, and some have never been made.", "series": ["The ions of MCpF2, in the gas", "The ions of MoF2X, in the gas", "The ions of MoCpX2, in the gas", "The ions of MoCpₙF2, in the gas", "The ions of MoCp₃₋ₙFₙ, in the gas", "The ions of MoCpFₙ, in the gas", "Ions by the loss of Cp from MCpF2, in the gas", "Ions by the loss of X from MoF2X, in the gas", "Ions by the loss of Cp from MoCpX2, in the gas", "Ions by the loss of Cp from MoCpFₙ, in the gas", "Ions by the loss of F from MCpF2, in the gas", "Ions by the loss of F from MoF2X, in the gas", "Ions by the loss of X from MoCpX2, in the gas", "Ions by the loss of F from MoCpₙF2, in the gas", "Ions by the loss of F from MoCp₃₋ₙFₙ, in the gas"], "method": {"program": "PySCF 2.15.1, with density fitting. Our own code converges most of its orbitals, by direct minimisation, moves the atoms, and does some of its sums in a faster order.", "structures": "Relaxed in ωB97X-D3(BJ) and def2-TZVP (def2-SVP on C and H past 12 atoms), with core potentials beyond Kr, and with diffuse s and p functions for an anion. Differences of its forces gave the harmonic vibrations. Hirshfeld's charges and spins rest on spherical, spin-restricted Hartree–Fock atoms in their ground configurations, with fractional fillings.", "search": "A neutral's shapes, conformers and spins were searched with the learned potential OrbMol-v2, and then with DFT. Each ion was relaxed in its likely spins, first in def2-SVP, from the neutral's structure, from forms that the potential proposed and, with up to 8 atoms, from stretched and bent ones. It's the lowest form that any start reached, even if its bonds changed. Other isomers weren't searched for, and may lie lower.", "energies": "Differences of single points on those structures, with all electrons and scalar relativity (X2C), in x2c-TZVPPall with diffuse s, p and d functions (on H, x2c-TZVPall with a diffuse s). Each electronic state is the lowest found in ωB97X-D3(BJ), and the other methods start from it. Open shells are unrestricted, and so is a singlet where that was found to lower it. The main method is ωB97M-V, whose VV10 term is added after convergence, and B2GP-PLYP is a double hybrid. Each species has the spin that is lowest in ωB97M-V, unless all three other functionals put another lower. PBE0, and r²SCAN more so, tend to spread a hole or an extra electron too widely, which makes such ions too stable. An anion counts only if it holds its electron, in ωB97M-V and at its own structure, since the energy of one that doesn't depends on the basis.", "CCSD(T)": "On BHandHLYP's determinant of the same state, in x2c-QZVPPall with diffuse s to f functions (on H, x2c-TZVPPall with diffuse s and p). The empty orbitals are cut to the natural ones with fillings over about 10⁻⁴, and MP2 adds the rest. The valence is correlated, with the outer core of groups 1 to 12 and the filled d shell of groups 13 and 14. It isn't extrapolated to a complete basis.", "shared_terms": "Every method's value includes the same spin–orbit shift, from two-component X2C with Boettger's screening, in a split-valence basis, with 30% exact and 70% non-collinear Slater exchange, whose spin part is scaled where a transition metal's spin would otherwise change. In tests that scaling itself lowered a state by up to 0.14 eV (2% of an ionisation energy), and which states had it isn't recorded. The shift can also miss much of a degenerate level's lowering, which matters most in small radicals of heavy metals. Adiabatic values and thresholds are for 0 K, with the same unscaled zero-point energies. Vertical ones have none. An affinity is positive where the anion lies below the neutral.", "neutrals_whose_search_was_refined_in_PBE0-D3(BJ)_in_dft": ["MoF2", "Cp"]}, "checks_against_measurements": ["On 24 measured vertical ionisation energies of transition metals' compounds (d⁰ and d¹⁰ halides and oxides, metallocenes and two carbonyls), ωB97M-V is off by a mean of 0.22 eV (2.3%), which passes the limit of 5% that was set beforehand, as do its trends. It had no case like this one, so this counts as unchecked.", "On 23 measured adiabatic ionisation energies of transition metals' compounds (small oxides, carbonyls, Cp compounds and three monofluorides), ωB97M-V is off by a mean of 0.22 eV (2.9%), which passes the limit of 5% that was set beforehand, as do its trends. It had no case like this one, so this counts as unchecked.", "On 36 measured adiabatic electron affinities of transition metals' compounds (mostly oxides and carbonyls, with only two halides), ωB97M-V is off by a mean of 0.20 eV (9.8%), which passes the limit of 12% that was set beforehand, as do its trends. It had no case like this one, so this counts as unchecked.", "On 14 measured vertical detachment energies (two thirds of them of metal halides' closed-shell anions), ωB97M-V is off by a mean of 0.13 eV (2.7%), but that is too few to judge. It gave no value for 1 more. Its mean signed error is -2.0%, and its largest is 0.22 eV. Its differences between related molecules are 17% off, and 5 of the 5 that are clearly not zero have the right sign. The other methods' mean errors are PBE0-D3(BJ) 11.1% on 14, r²SCAN-D4 15.0% on 14, B2GP-PLYP-D3(BJ) 5.4% on 14, CCSD(T) 1.2% on 14.", "On 16 measured thresholds of dissociative ionisation (of halomethanes, three hydrides and three carbonyls), ωB97M-V is off by a mean of 0.25 eV (2.1%), which passes the limit of 3% that was set beforehand, as do its trends. It had no case like this one, so this counts as unchecked.", "Vertical affinities and the other thresholds have no check of their own."], "check_of_the_search": "120 of these molecules, of up to 25 atoms, were drawn at random and calculated again from other starts, with twice the search. Of 63 main-group ones, 59 kept their ionisation energies and adiabatic affinity within 0.05 eV (about 0.5% of an ionisation energy), and in 1 a value changed by over 0.2 eV or only one search found the ion. Of 57 with a transition metal, 54 kept their ionisation energies and adiabatic affinity within 0.05 eV (about 0.5% of an ionisation energy), and in none a value changed by over 0.2 eV or only one search found the ion.", "check_in_a_second_code": "Psi4 1.11 repeated ωB97M-V's single points for 56 small molecules drawn at random, from its own first guess and with no search for the electronic state. Of 99 adiabatic ionisation energies and affinities, 88 agree within 0.02 eV (about 0.2% of an ionisation energy, or 1% of an affinity), and 9 differ by over 0.1 eV. In 8 of those Psi4's total energies are the higher, as they would be if it stopped in a higher state. The median difference is 0.3 meV. ", "doubts": ["Some of these results are doubtful; see the notes after them."], "ionisation": {"vertical_ionisation_energy": {"eV": {"ωB97M-V": 7.75, "PBE0-D3(BJ)": 7.72, "r²SCAN-D4": 7.54, "B2GP-PLYP-D3(BJ)": 7.63, "CCSD(T)": 7.73}, "agreement": "They agree on its sign, and span 0.21 eV (3% of ωB97M-V's).", "of_which_eV": {"spin–orbit": 0.0}}, "adiabatic_ionisation_energy": {"eV": {"ωB97M-V": 7.09, "PBE0-D3(BJ)": 7.05, "r²SCAN-D4": 6.93, "B2GP-PLYP-D3(BJ)": 7.02, "CCSD(T)": 7.09}, "agreement": "They agree on its sign, and span 0.16 eV (2% of ωB97M-V's).", "of_which_eV": {"zero-point": -0.02, "spin–orbit": 0.0}}, "the_ion's_relaxation_from_the_neutral's_structure_in_ωB97M-V_eV": -0.65, "the_orbital_that_is_emptied_in_ωB97M-V": {"percent_on": {"Mo 4d": 72, "F 2p": 18, "C 2p": 5, "beyond the free atoms' filled and partly filled shells": 4}, "rms_radius_Å": 1.4, "without_that_electron_it_is_a": "triplet"}}, "attachment": {"vertical_electron_affinity": {"eV": {"ωB97M-V": 1.09, "PBE0-D3(BJ)": 0.94, "r²SCAN-D4": 0.93, "B2GP-PLYP-D3(BJ)": 1.08, "CCSD(T)": 1.13}, "agreement": "They agree on its sign, and span 0.20 eV (18% of ωB97M-V's).", "of_which_eV": {"spin–orbit": 0.0}}, "adiabatic_electron_affinity": {"eV": {"ωB97M-V": 1.33, "PBE0-D3(BJ)": 1.2, "r²SCAN-D4": 1.22, "B2GP-PLYP-D3(BJ)": 1.34, "CCSD(T)": 1.42}, "agreement": "They agree on its sign, and span 0.22 eV (17% of ωB97M-V's).", "of_which_eV": {"zero-point": 0.12, "spin–orbit": 0.0}}, "anion's_vertical_detachment_energy": {"eV": {"ωB97M-V": 1.45, "PBE0-D3(BJ)": 1.34, "r²SCAN-D4": 1.33, "B2GP-PLYP-D3(BJ)": 1.49, "CCSD(T)": 1.53}, "agreement": "They agree on its sign, and span 0.20 eV (14% of ωB97M-V's).", "of_which_eV": {"spin–orbit": 0.0}}, "the_ion's_relaxation_from_the_neutral's_structure_in_ωB97M-V_eV": -0.12, "the_extra_electron's_orbital_in_the_relaxed_anion_in_ωB97M-V": {"percent_on": {"Mo 4d": 71, "C 2p": 13, "Mo 5s": 11}, "rms_radius_Å": 1.6, "without_that_electron_it_is_a": "quartet"}}, "breaking": {"a_threshold_is": "The least energy that an electron has to bring, for two parts at rest in their lowest forms. An ion can appear later than that, since no barrier or rate of breaking is calculated, and attachment happens only at the molecule's resonances, which aren't calculated either. A negative threshold means that the step gives out energy. To break a bond into neutrals or an ion pair, an electron usually has to excite the molecule first, which can take several eV more than the energy given. Only the breaks that are listed were calculated, and another, such as one within a ligand or the loss of H2 or HX, may need less.", "breaks": [{"parts": [{"species": "MoF2", "name": "molybdenum difluoride", "spins": {"MoF2": "quintet", "MoF2⁺": "quartet", "MoF2⁻": "sextet"}, "in_ωB97M-V_eV": {"adiabatic ionisation energy": 8.67, "adiabatic electron affinity": 1.29}}, {"species": "Cp", "name": "cyclopentadienyl radical", "spins": {"Cp": "doublet", "Cp⁺": "triplet", "Cp⁻": "singlet"}, "in_ωB97M-V_eV": {"adiabatic ionisation energy": 8.32, "adiabatic electron affinity": 1.78}}], "thresholds": [{"bond dissociation energy at 0 K": "MoCpF2 → MoF2 + Cp", "eV": {"ωB97M-V": 3.57, "PBE0-D3(BJ)": 3.53, "r²SCAN-D4": 3.45, "B2GP-PLYP-D3(BJ)": 3.7, "CCSD(T)": 3.67}, "agreement": "They agree on its sign, and span 0.25 eV (7% of ωB97M-V's).", "of_which_eV": {"zero-point": -0.24, "spin–orbit": 0.0}}, {"dissociative ionisation": "e⁻ + MoCpF2 → MoF2⁺ + Cp + 2 e⁻", "eV": {"ωB97M-V": 12.24, "PBE0-D3(BJ)": 12.31, "r²SCAN-D4": 12.34, "B2GP-PLYP-D3(BJ)": 12.45, "CCSD(T)": 12.51}, "agreement": "They agree on its sign, and span 0.27 eV (2% of ωB97M-V's).", "of_which_eV": {"zero-point": -0.23, "spin–orbit": -0.03}, "dissociation_energy_of_MoCpF2⁺_into_these_in_ωB97M-V_eV": 5.15}, {"dissociative ionisation": "e⁻ + MoCpF2 → MoF2 + Cp⁺ + 2 e⁻", "eV": {"ωB97M-V": 11.89, "PBE0-D3(BJ)": 11.78, "r²SCAN-D4": 11.65, "B2GP-PLYP-D3(BJ)": 11.88, "CCSD(T)": 12.06}, "agreement": "They agree on its sign, and span 0.41 eV (3% of ωB97M-V's).", "of_which_eV": {"zero-point": -0.16, "spin–orbit": 0.0}, "dissociation_energy_of_MoCpF2⁺_into_these_in_ωB97M-V_eV": 4.8}, {"dissociative attachment": "e⁻ + MoCpF2 → MoF2⁻ + Cp", "eV": {"ωB97M-V": 2.28, "PBE0-D3(BJ)": 2.15, "r²SCAN-D4": 2.12, "B2GP-PLYP-D3(BJ)": 2.33, "CCSD(T)": 2.24}, "agreement": "They agree on its sign, and span 0.21 eV (9% of ωB97M-V's).", "of_which_eV": {"zero-point": -0.26, "spin–orbit": 0.01}, "dissociation_energy_of_MoCpF2⁻_into_these_in_ωB97M-V_eV": 3.61}, {"dissociative attachment": "e⁻ + MoCpF2 → MoF2 + Cp⁻", "eV": {"ωB97M-V": 1.79, "PBE0-D3(BJ)": 1.8, "r²SCAN-D4": 1.76, "B2GP-PLYP-D3(BJ)": 1.86, "CCSD(T)": 1.86}, "agreement": "They agree on its sign, and span 0.10 eV (6% of ωB97M-V's).", "of_which_eV": {"zero-point": -0.24, "spin–orbit": 0.0}, "dissociation_energy_of_MoCpF2⁻_into_these_in_ωB97M-V_eV": 3.12}, {"ion pair": "e⁻ + MoCpF2 → MoF2⁺ + Cp⁻ + e⁻", "eV": {"ωB97M-V": 10.46, "PBE0-D3(BJ)": 10.58, "r²SCAN-D4": 10.65, "B2GP-PLYP-D3(BJ)": 10.61, "CCSD(T)": 10.7}, "agreement": "They agree on its sign, and span 0.24 eV (2% of ωB97M-V's).", "of_which_eV": {"zero-point": -0.22, "spin–orbit": -0.03}}]}, {"parts": [{"species": "MoCpF", "name": "(cyclopentadienyl)fluoromolybdenum", "spins": {"MoCpF": "triplet", "MoCpF⁺": "quartet", "MoCpF⁻": "doublet"}, "in_ωB97M-V_eV": {"adiabatic ionisation energy": 6.69, "adiabatic electron affinity": 0.54}}, {"species": "F", "name": "fluorine atom", "spins": {"F": "doublet", "F⁺": "triplet", "F⁻": "singlet"}, "in_ωB97M-V_eV": {"adiabatic ionisation energy": 17.43, "adiabatic electron affinity": 3.34}}], "thresholds": [{"bond dissociation energy at 0 K": "MoCpF2 → MoCpF + F", "eV": {"ωB97M-V": 4.81, "PBE0-D3(BJ)": 4.74, "r²SCAN-D4": 4.95, "B2GP-PLYP-D3(BJ)": 4.69, "CCSD(T)": 4.75}, "agreement": "They agree on its sign, and span 0.26 eV (5% of ωB97M-V's).", "of_which_eV": {"zero-point": -0.14, "spin–orbit": 0.0}}, {"dissociative ionisation": "e⁻ + MoCpF2 → MoCpF⁺ + F + 2 e⁻", "eV": {"ωB97M-V": 11.5, "PBE0-D3(BJ)": 11.32, "r²SCAN-D4": 11.5, "B2GP-PLYP-D3(BJ)": 11.35, "CCSD(T)": 11.44}, "agreement": "They agree on its sign, and span 0.18 eV (2% of ωB97M-V's).", "of_which_eV": {"zero-point": -0.09, "spin–orbit": 0.0}, "dissociation_energy_of_MoCpF2⁺_into_these_in_ωB97M-V_eV": 4.41}, {"dissociative ionisation": "e⁻ + MoCpF2 → MoCpF + F⁺ + 2 e⁻", "eV": {"ωB97M-V": 22.24, "PBE0-D3(BJ)": 22.17, "r²SCAN-D4": 22.47, "B2GP-PLYP-D3(BJ)": 22.06, "CCSD(T)": 22.07}, "agreement": "They agree on its sign, and span 0.41 eV (2% of ωB97M-V's).", "of_which_eV": {"zero-point": -0.14, "spin–orbit": 0.0}, "dissociation_energy_of_MoCpF2⁺_into_these_in_ωB97M-V_eV": 15.15}, {"dissociative attachment": "e⁻ + MoCpF2 → MoCpF⁻ + F", "eV": {"ωB97M-V": 4.28, "PBE0-D3(BJ)": 4.35, "r²SCAN-D4": 4.52, "B2GP-PLYP-D3(BJ)": 4.09, "CCSD(T)": 4.05}, "agreement": "They agree on its sign, and span 0.47 eV (11% of ωB97M-V's).", "of_which_eV": {"zero-point": -0.18, "spin–orbit": -0.01}, "dissociation_energy_of_MoCpF2⁻_into_these_in_ωB97M-V_eV": 5.61}, {"dissociative attachment": "e⁻ + MoCpF2 → MoCpF + F⁻", "eV": {"ωB97M-V": 1.48, "PBE0-D3(BJ)": 1.52, "r²SCAN-D4": 1.66, "B2GP-PLYP-D3(BJ)": 1.34, "CCSD(T)": 1.41}, "agreement": "They agree on its sign, and span 0.32 eV (22% of ωB97M-V's).", "of_which_eV": {"zero-point": -0.14, "spin–orbit": 0.0}, "dissociation_energy_of_MoCpF2⁻_into_these_in_ωB97M-V_eV": 2.81}, {"ion pair": "e⁻ + MoCpF2 → MoCpF⁺ + F⁻ + e⁻", "eV": {"ωB97M-V": 8.17, "PBE0-D3(BJ)": 8.1, "r²SCAN-D4": 8.22, "B2GP-PLYP-D3(BJ)": 8.0, "CCSD(T)": 8.1}, "agreement": "They agree on its sign, and span 0.22 eV (3% of ωB97M-V's).", "of_which_eV": {"zero-point": -0.09, "spin–orbit": 0.0}}]}], "notes": ["In ωB97M-V the lowest dissociative ionisation here is e⁻ + MoCpF2 → MoCpF⁺ + F + 2 e⁻, at 11.50 eV. It's the lowest in the other methods too.", "In ωB97M-V the lowest dissociative attachment here is e⁻ + MoCpF2 → MoCpF + F⁻, at 1.48 eV. It's the lowest in the other methods too."]}, "structures": [{"species": "MoCpF2", "spin": "quartet", "⟨S²⟩_in_ωB97M-V": 3.77, "spins_relaxed": ["doublet", "quartet"], "electronic_energies_of_other_low_spins_over_this_one_eV": {"doublet": {"ωB97M-V": -0.04, "PBE0-D3(BJ)": 0.13, "r²SCAN-D4": 0.09, "B2GP-PLYP-D3(BJ)": 0.07}}, "starts_relaxed": {"by the learned potential": 50, "by DFT": 2}, "in_ωB97X-D3(BJ)": {"parts": [{"part": "Mo", "count": 1, "Hirshfeld_charge_e": 0.64, "Hirshfeld_spin": 2.53}, {"part": "Cp", "count": 1, "distances_Å": {"Mo–C": [2.325, 2.342, 2.348, 2.366, 2.368]}, "Hirshfeld_charge_e": 0.03, "Hirshfeld_spin": 0.22}, {"part": "F", "count": 2, "distances_Å": {"Mo–F": 1.914}, "Hirshfeld_charge_e": -0.33, "Hirshfeld_spin": 0.13}], "angles_degrees": {"Cp–Mo–F": [135], "F–Mo–F": [89]}, "zero_point_energy_eV": 2.47, "atoms_Å": "Mo 0.000 0.000 0.000; C 0.063 -1.829 1.472; C -0.252 -0.651 2.235; C -1.515 -0.172 1.811; C -1.955 -1.014 0.744; C -1.000 -2.067 0.570; H 0.967 -2.431 1.573; H 0.371 -0.214 3.017; H -2.031 0.711 2.188; H -2.888 -0.904 0.189; H -1.060 -2.873 -0.160; F 0.259 1.880 -0.253; F 1.005 -0.324 -1.596"}}, {"species": "MoCpF2⁺", "spin": "triplet", "⟨S²⟩_in_ωB97M-V": 2.01, "spins_relaxed": ["singlet", "triplet", "quintet"], "electronic_energies_of_other_low_spins_over_this_one_eV": {"singlet": {"ωB97M-V": 0.12, "PBE0-D3(BJ)": 0.21, "r²SCAN-D4": 0.21, "B2GP-PLYP-D3(BJ)": 0.17, "note": "This is a mixture of spins (⟨S²⟩ is 0.58 in ωB97M-V), so the pure singlet's gap may differ much."}}, "starts_relaxed": {"by the learned potential": 48, "by DFT": 5}, "in_ωB97X-D3(BJ)": {"parts": [{"part": "Mo", "count": 1, "Hirshfeld_charge_e": 0.93, "Hirshfeld_spin": 1.72}, {"part": "Cp", "count": 1, "distances_Å": {"Mo–C": [2.27, 2.279, 2.281, 2.286, 2.342]}, "Hirshfeld_charge_e": 0.47, "Hirshfeld_spin": 0.1}, {"part": "F", "count": 2, "distances_Å": {"Mo–F": 1.836}, "Hirshfeld_charge_e": -0.2, "Hirshfeld_spin": 0.09}], "angles_degrees": {"Cp–Mo–F": [118, 124], "F–Mo–F": [118]}, "zero_point_energy_eV": 2.452, "atoms_Å": "Mo 0.000 0.000 0.000; C 0.023 0.975 -2.067; C 1.119 1.540 -1.365; C 0.612 2.187 -0.211; C -0.827 2.099 -0.245; C -1.188 1.358 -1.392; H 0.085 0.366 -2.973; H 2.174 1.391 -1.602; H 1.205 2.679 0.563; H -1.509 2.505 0.506; H -2.200 1.076 -1.689; F 1.608 -0.868 0.176; F -1.469 -0.724 0.819"}}, {"species": "MoCpF2⁻", "spin": "triplet", "⟨S²⟩_in_ωB97M-V": 2.01, "spins_relaxed": ["singlet", "triplet", "quintet"], "electronic_energies_of_other_low_spins_over_this_one_eV": {"singlet": {"ωB97M-V": 0.22, "PBE0-D3(BJ)": 0.29, "r²SCAN-D4": 0.3, "B2GP-PLYP-D3(BJ)": 0.25}, "quintet": {"ωB97M-V": 0.49, "PBE0-D3(BJ)": 0.43, "r²SCAN-D4": 0.48, "B2GP-PLYP-D3(BJ)": 0.54}}, "starts_relaxed": {"by the learned potential": 66, "by DFT": 6}, "in_ωB97X-D3(BJ)": {"parts": [{"part": "Mo", "count": 1, "Hirshfeld_charge_e": 0.35, "Hirshfeld_spin": 1.58}, {"part": "Cp", "count": 1, "distances_Å": {"Mo–C": [2.22, 2.225, 2.228, 2.313, 2.315]}, "Hirshfeld_charge_e": -0.52, "Hirshfeld_spin": 0.25}, {"part": "F", "count": 1, "distances_Å": {"Mo–F": 1.977}, "Hirshfeld_charge_e": -0.41, "Hirshfeld_spin": 0.08}, {"part": "F", "count": 1, "distances_Å": {"Mo–F": 2.0}, "Hirshfeld_charge_e": -0.42, "Hirshfeld_spin": 0.09}], "angles_degrees": {"Cp–Mo–F": [135, 137], "F–Mo–F": [89]}, "zero_point_energy_eV": 2.346, "atoms_Å": "Mo 0.000 0.000 0.000; C 0.770 -1.194 -1.825; C 0.031 -2.028 -0.915; C 0.773 -2.055 0.323; C 1.895 -1.155 0.200; C 1.893 -0.668 -1.153; H 0.462 -0.942 -2.841; H -0.832 -2.642 -1.173; H 0.499 -2.614 1.219; H 2.684 -0.991 0.934; H 2.597 0.057 -1.563; F -1.113 0.330 1.600; F -0.479 1.830 -0.652"}}], "notes_on_the_results": {"doubts": ["The methods disagree on the spin of MoCpF2: the doublet is lower in ωB97M-V, by up to 0.04 eV. The relaxed MoCpF2 is taken as the quartet in every method.", "The singlet of MoCpF2⁺ lies too close to its triplet to be sure of its spin.", "The quartet of MoF2⁻ lies too close to its sextet to be sure of its spin.", "In the reference determinant of B2GP-PLYP-D3(BJ), MoCpF⁻ is a mixture of spins (⟨S²⟩ is 0.96, against 0.75 for a pure doublet), which makes B2GP-PLYP-D3(BJ) less sure."]}, "run_times": ["search over shapes, conformers and spins, with the learned potential OrbMol-v2, 2 runs (12 to 13 atoms): 61 s each on 4 vCPUs (AMD EPYC, Intel Xeon).", "ωB97X-D3(BJ) relaxations of a neutral species, with its vibrations, and its single points in four functionals and with spin–orbit coupling, and its ions at that structure, its Hartree–Fock orbitals and its dipole in small fields, in PySCF, 2 runs (12 to 13 atoms): 1,428 to 2,185 s each on 8 vCPUs (Intel Xeon).", "CCSD(T) in a quadruple-zeta basis, in PySCF, 6 runs (13 atoms): 3,940 to 8,791 s each on 32 vCPUs (AMD EPYC, Intel Xeon).", "search over the ions' shapes, conformers and spins, with the learned potential OrbMol-v2, 4 runs (3 to 13 atoms): 20 to 102 s each on 4 vCPUs (AMD EPYC, Intel Xeon).", "ωB97X-D3(BJ) relaxations of a cation, with its vibrations, and its single points in four functionals and with spin–orbit coupling, in PySCF, 2 runs (12 to 13 atoms): 1,098 to 1,300 s each on 8 vCPUs (AMD EPYC).", "ωB97X-D3(BJ) relaxations of an anion, with its vibrations, and its single points in four functionals and with spin–orbit coupling, in PySCF, 2 runs (12 to 13 atoms): 2,309 to 2,554 s each on 8 vCPUs (AMD EPYC).", "ωB97X-D3(BJ) relaxations of a neutral species, with its vibrations, and its single points in four functionals and with spin–orbit coupling, and its ions at that structure, its Hartree–Fock orbitals and its dipole in small fields, in PySCF, 3 runs (1 to 10 atoms): 14 to 519 s each on 4 vCPUs (AMD EPYC).", "CCSD(T) in a quadruple-zeta basis, in PySCF, 9 runs (3 to 10 atoms): 98 to 487 s each on 8 vCPUs (AMD EPYC, Intel Xeon).", "ωB97X-D3(BJ) relaxations of a cation, with its vibrations, and its single points in four functionals and with spin–orbit coupling, in PySCF, 3 runs (1 to 10 atoms): 10 to 537 s each on 4 vCPUs (AMD EPYC).", "ωB97X-D3(BJ) relaxations of an anion, with its vibrations, and its single points in four functionals and with spin–orbit coupling, in PySCF, 3 runs (1 to 10 atoms): 13 to 441 s each on 4 vCPUs (AMD EPYC).", "CCSD(T) in a quadruple-zeta basis, in PySCF, 6 runs (12 atoms): 2,842 to 10,396 s each on 16 vCPUs (AMD EPYC).", "CCSD(T) in a quadruple-zeta basis, in PySCF, 3 runs (1 atoms): 7 to 8 s each on 4 vCPUs (AMD EPYC)."]}